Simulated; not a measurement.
{"formula": "Y2Mn2GeSiC", "space_group": "Cm", "property": "magnetic ground state among collinear orders", "method": {"name": "r²SCAN", "program": "dft", "known_error": "On metals of V to Ni other than oxides and halides in our tests, it told rightly whether a magnet has a net moment or is an antiferromagnet in 82 of 96, made strong magnets' net moments 14% too large on average, and gave moments to 13 of 22 that have no magnetic order. Its competing phases and elements may have used any of our builds. Put on one zero, their energies agreed within 0.13 meV per atom in nine of ten, but about one magnetic run in fifty ended in another state."}, "notes": ["The moments are spins alone, and a site's is that within a sphere whose radius is about 0.4 of its atom's shortest bond.", "A label such as Mn1 counts that element's sites, in the structure's order.", "The polarisation is averaged over about 0.1 eV.", "Moments that are too large can reverse the polarisation's sign, as they do in iron.", "In our tests r²SCAN made most magnetic metals' net moments too large, a few by over half. A weak moment can be several times too large, and even a large one may not be real."], "caution": "Some of these results are doubtful; see the notes after them.", "structure": {"cell": {"a": 10.914, "b": 3.882, "c": 7.019, "beta": 127.49}, "sites": [["Y", "2a", 0, 0, 0], ["Y", "2a", 0.1318, 0, 0.5764], ["Mn", "2a", 0.3636, 0, 0.1991], ["Mn", "2a", 0.7651, 0, 0.3668], ["Ge", "2a", 0.4249, 0, 0.6135], ["Si", "2a", 0.7113, 0, 0.9688], ["C", "2a", 0.565, 0, 0.2863]], "relaxed_in": "r²SCAN", "starting_structure": "a calculated one from the Open Quantum Materials Database"}, "values": {"magnetic_order": "ferrimagnetic", "kind_of_order_is_decided_in_this_method": true, "net_moment_μB_per_formula_unit": 0.09, "magnetisation_T": 0.009, "site_moments_μB": {"Mn1": -2.52, "Mn2": 2.61}, "spin_polarisation_at_fermi_level_percent": 9, "list_of_orders": [{"order": "the ground state's order (spins opposed in all of the Mn1–Mn2 pairs at 2.80 Å, all at 3.78 Å and all at 5.51 Å)", "energy_meV_per_magnetic_atom": -220}, {"order": "spins opposed in half of the Mn1–Mn2 pairs at 2.80 Å, all at 3.78 Å and all at 5.51 Å", "energy_meV_per_magnetic_atom": -101}, {"order": "spins opposed in all of the Mn1–Mn2 pairs at 2.80 Å, none at 3.78 Å and none at 5.51 Å", "energy_meV_per_magnetic_atom": -88}, {"order": "spins opposed in all of the Mn1–Mn2 pairs at 2.80 Å, none at 3.78 Å and all at 5.51 Å", "energy_meV_per_magnetic_atom": -74}, {"order": "parallel spins", "energy_meV_per_magnetic_atom": 0}]}, "ground_state": {"method": "r²SCAN", "program": "dft", "energy_above_hull_meV_per_atom": 2}, "notes_on_the_results": {"notes": ["By their coarse meshes of k-points, the list's energies can be several meV off.", "Spins are opposed in all of the Mn1–Mn2 pairs at 2.80 Å and in all at 3.78 Å.", "This is the lowest state found from 25 collinear starts. The list's distances and energies, per Mn, are from rougher runs with fewer k-points, on one structure close to the final one. With the two compared states relaxed and with the full k-points, this state lies 171 meV per Mn below parallel spins. The list leaves out further states, from −40 up."]}}